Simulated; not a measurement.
{"formula": "B6As", "space_group": "R-3m", "property": "electronic permittivity and Born charges", "method": {"name": "HSE06 perturbation theory, with the ions held, on the structure from r²SCAN", "program": "dft", "known_error": "In our tests of HSE06 on 19 crystals without moments, the electronic permittivity was typically 2% from the measured one, and at worst 35% too low."}, "notes": ["Those differ slightly, which adds to the error of any difference between the runs, and can by itself fail a check.", "The indices and the reflectance, at normal incidence, hold well below the gap and above the vibrations, and the polarisability is by Clausius and Mossotti's relation. A single permittivity is a mean over directions, and the single index and the reflectance follow from the mean electronic permittivity. The principal indices are listed lowest first, and the birefringence is their spread.", "Tensors have x along a and y in the plane of a and b, and a Born tensor is that of the atom at its site's listed position, with a row for each direction of the field. An element's sites are numbered in the structure's order.", "The structure's stability wasn't tested in HSE06.", "The remaining notes are on the crystal's structure and ground state.", "The gap in r²SCAN is typically 20 to 30% too narrow, by our tests."], "caution": "Some of these results are doubtful; see the notes after them.", "structure": {"cell": {"a": 6.132, "c": 11.896}, "sites": [["B", "18h", 0.1033, 0.8967, 0.3816], ["B", "18h", 0.1503, 0.8497, 0.5279], ["As", "6c", 0, 0, 0.1004]], "relaxed_in": "r²SCAN", "starting_structure": "a calculated one from the Materials Project"}, "values": {"electronic_permittivity": 7.13, "refractive_index": 2.67, "principal_refractive_indices": [2.66, 2.66, 2.69], "birefringence": 0.03, "reflectance_below_the_gap": 0.207, "electronic_polarisability_Å3_per_formula_unit": 10.3, "electronic_permittivity_tensor": [[7.08, 0, 0], [0, 7.08, 0], [0, 0, 7.24]], "born_charges_e": [{"site": "B1", "mean": -0.1, "tensor": [[-0.05, -0.15, -0.23], [-0.15, -0.22, 0.13], [-0.31, 0.18, -0.02]]}, {"site": "B2", "mean": -0.22, "tensor": [[0.11, -0.42, 0.12], [-0.42, -0.37, -0.07], [0.32, -0.19, -0.41]]}, {"site": "As", "mean": 0.96, "tensor": [[0.8, 0, 0], [0, 0.8, 0], [0, 0, 1.28]]}]}, "ground_state": {"method": "r²SCAN", "program": "dft", "energy_above_hull_meV_per_atom": 0, "magnetic_order": "none"}, "notes_on_the_results": {"notes": ["The field's k-mesh was a little too coarse. So HSE06's response is corrected by two thirds of the change that r²SCAN shows from that mesh to a converged one, since HSE06's electronic permittivity changed by about that share in our tests. Uncorrected, the mean electronic permittivity is 7.02."]}, "run_times": {"this_property": ["HSE06 single point (14 atoms, 50 k-points): 7 s on 16 vCPUs (AMD EPYC).", "HSE06 DFPT permittivity and Born charges with their ground state (14 atoms, 50 k-points): 2.8 min on 16 vCPUs (AMD EPYC).", "r²SCAN DFPT permittivity and Born charges with their ground state (14 atoms, 50 k-points): 22 s on 4 vCPUs (AMD EPYC).", "r²SCAN DFPT permittivity and Born charges with their ground state (14 atoms, 5×5×5 k-mesh, 5×5×5 k-mesh for the density and further k-points of its own for the field's response): 33 s on 4 vCPUs (Intel Xeon).", "Together these used 51 vCPU-minutes."]}}